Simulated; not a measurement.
{"formula": "BaMn2Ti2O7", "space_group": "Imm2", "property": "band gap", "method": {"name": "HSE06, without phonons or spin–orbit coupling", "program": "dft", "known_error": "In our tests on 44 magnetic insulators of 3d metals, HSE06 missed the measured gap, mostly an edge of absorption, by 0.7 eV on average, and was usually too wide."}, "notes": ["HSE06's band edges were sought on its k-mesh, at points where the ground state's bands lie at or near their edges, and where its own levels pointed to a narrower gap. So a place that symmetry doesn't fix is usually taken from those bands, and is only rough.", "Excitations within a partly filled d shell can absorb light far below this gap.", "Coordinates of k are in the reciprocal axes of the conventional cell.", "The remaining notes are on the crystal's structure and ground state.", "r²SCAN+U can choose the wrong magnetic order, or give one to a crystal that really has none."], "structure": {"cell": {"a": 3.892, "b": 15.93, "c": 5.184}, "sites": [["Ba", "2a", 0, 0, 0], ["Mn", "4d", 0, 0.2626, 0.4666], ["Ti", "4d", 0, 0.3882, 0.9871], ["O", "2b", 0, 0.5, 0.8574], ["O", "4d", 0, 0.1176, 0.4253], ["O", "4d", 0, 0.2725, 0.8643], ["O", "4d", 0, 0.3883, 0.3318]], "relaxed_in": "r²SCAN+U (U = 1.7 eV on Mn and 1.4 eV on Ti)", "starting_structure": "a calculated one from the Alexandria database"}, "values": {"band_gap_eV": 3.0, "gap_type": "indirect", "valence_top_at": "zone-boundary point k = (0.5, 0, 0.5)", "conduction_bottom_at": "zone-boundary point k = (0, 1, 0)", "least_direct_gap_eV": 3.48, "least_direct_gap_at": "near k = (0.11, 1, 0.02)", "sizes_of_the_largest_moments_within_atomic_spheres_μB": {"Mn": 4.1}}, "ground_state": {"method": "r²SCAN+U", "program": "dft", "energy_above_hull_meV_per_atom": 47, "band_gap_eV": 2.1, "magnetic_order": "antiferromagnetic"}, "run_times": {"this_property": ["HSE06 single point with band energies (12 atoms, 48 k-points, bands at 5 k-points, spin-polarised): 60 s on 16 vCPUs (AMD EPYC)."]}}